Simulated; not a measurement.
{"formula": "Sc6Ni7Zn16", "space_group": "Fm-3m", "property": "electric field gradients and quadrupole couplings", "method": {"name": "r²SCAN", "program": "dft", "known_error": "In our tests on 74 crystals, 83 quadrupole couplings of various elements lay typically 10% from the measured ones, and within 25% four times in five, though small ones can be far off."}, "notes": ["The gradients are for atoms at rest. Vzz is the tensor's principal value of largest size. A coupling is the size of eQVzz/h, for the isotope's tabulated quadrupole moment Q (Stone, IAEA, INDC(NDS)-0833, 2021). A site's number counts its element's sites in the structure's order."], "caution": "Some of these results are doubtful; see the notes after them.", "values": {"sites": {"Sc": {"Vzz_1e21_V_per_m2": 3.31, "asymmetry": 0.0, "Vzz_axis": "along ⟨100⟩", "isotope": "45Sc", "quadrupole_coupling_size_MHz": 17.6, "highest_NQR_line_MHz": 3.78}, "Ni1": {"Vzz_1e21_V_per_m2": 0.0}, "Ni2": {"Vzz_1e21_V_per_m2": null}, "Zn1": {"Vzz_1e21_V_per_m2": -0.81, "asymmetry": 0.0, "isotope": "67Zn", "quadrupole_coupling_size_MHz": 2.4, "highest_NQR_line_MHz": 0.72}, "Zn2": {"Vzz_1e21_V_per_m2": 4.27, "asymmetry": 0.0, "isotope": "67Zn", "quadrupole_coupling_size_MHz": 12.6, "highest_NQR_line_MHz": 3.78}}}, "structure": {"cell": {"a": 11.902}, "sites": [["Sc", "24e", 0.2919, 0, 0], ["Ni", "4a", 0, 0, 0], ["Ni", "24d", 0, 0.25, 0.25], ["Zn", "32f", 0.1196, 0.1196, 0.1196], ["Zn", "32f", 0.3324, 0.3324, 0.3324]], "relaxed_in": "r²SCAN", "starting_structure": "a guess, made by putting other elements into another crystal's structure, and relaxing or resizing it with learned potentials"}, "ground_state": {"method": "r²SCAN", "program": "dft", "energy_above_hull_meV_per_atom": 5, "magnetic_order": "none"}, "notes_on_the_results": {"notes": ["In 10²¹ V/m², Vzz comes out as +0.2 (asymmetry 0.05) at Ni2. That isn't given as a value, since it changes much with the k-points.", "Among the atoms of Sc, Vzz lies along 3 different directions.", "At Zn1 and Zn2, a coarser mesh of k-points may change the gradient by up to a quarter, or by 0.04 × 10²¹ V/m² where it is small."]}, "run_times": {"this_property": ["r²SCAN single point with electric field gradients (29 atoms, 6×6×6 k-mesh): 28 s on 16 vCPUs (Intel Xeon).", "r²SCAN single point with electric field gradients (29 atoms, 5×5×5 k-mesh): 49 s on 4 vCPUs (Intel Xeon).", "Together these used 11 vCPU-minutes."]}}